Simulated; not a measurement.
{"formula": "NbV2S", "space_group": "Cmcm", "property": "surface energy and work function", "of": {"face": "(1 0 0)", "termination": "NbV2S, with NbV2S at 1.64 Å beneath it as cut"}, "method": {"name": "r²SCAN on a slab", "program": "dft", "known_error": "In our r²SCAN tests, work functions were 0.2 eV too low on average and up to 0.7 (37 faces of 16 crystals), and five elements' mean surface energies within 21% of measurement; compounds' are untested."}, "notes": ["The surface stress is rough: in our test on one face of a metal, it went from 0.8 to 1.9 N/m with the mesh and the thickness.", "The cut breaks 24.0 Nb–V (2.82 to 2.90 Å), 18.0 V–V (2.61 to 3.28 Å), 12.0 V–S (2.32 Å), 6.0 Nb–Nb (3.28 Å) and 6.0 Nb–S (2.58 Å) bonds per nm², for the two new faces together.", "The slab is bare and stoichiometric. A learned potential (PET-OMat) chose its cut and starting positions, from which r²SCAN relaxed it. A reconstruction may have been missed, and no other thickness was tried."], "values": {"surface_energy_J_per_m2": 2.35, "work_function_eV": 3.59, "tensile_surface_stress_averaged_over_directions_N_per_m": 1.4, "outer_atoms_move_out_from_slab_middle_A": {"Nb": -0.25, "S": 0.31, "V": -0.16}}, "structure": {"cell": {"a": 3.283, "b": 9.221, "c": 7.227}, "sites": [["Nb", "4c", 0, 0.0462, 0.25], ["V", "8f", 0, 0.3515, 0.0537], ["S", "4c", 0, 0.7615, 0.25]], "relaxed_in": "r²SCAN", "starting_structure": "a calculated one from the Alexandria database", "slab": {"atoms": 56, "thickness_A": 11.5, "surface_cell": {"a": 7.23, "b": 9.22, "gamma": 90.0}}}, "ground_state": {"method": "r²SCAN", "program": "dft", "energy_above_hull_meV_per_atom": 50, "magnetic_order": "none"}, "run_times": {"this_property": ["The learned potential PET-OMat, first guess at the structure, which DFT may not use (8 atoms): 8 s on 4 vCPUs (AMD EPYC).", "The learned potential PET-OMat, screening and relaxations of candidate slabs, 4 runs (at most 112 atoms): from 31 s (1 face) to 3.1 min (13 faces) on 16 vCPUs, summing to 5.1 min.", "r²SCAN relaxation in a fixed cell, 3 runs (cell with vacuum): from 11 s (24 atoms, 55 k-points, 6 steps) to 1.7 min (56 atoms, 20 k-points, 8 steps) on 16 vCPUs, summing to 2.8 min.", "r²SCAN single point, 6 runs: from 17 s (8 atoms, 2,601 k-points) to 2.0 min (56 atoms, 48 k-points, cell with vacuum) on 16 vCPUs (Intel Xeon), summing to 4.8 min.", "Together these used 3.4 vCPU-hours.", "These runs were for 3 cuts of its faces together."]}}